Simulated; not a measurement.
{"formula": "S", "space_group": "C222_1", "property": "effective masses", "method": {"name": "r²SCAN+rVV10 without spin–orbit coupling or phonons, as the bare bands' conductivity masses, averaged over each edge's carriers at 300 K", "program": "The DFT code and BoltzTraP2 26.3.1", "known_error": "In our tests against HSE06 with spin–orbit coupling, r²SCAN's mean masses were 8% off for the electrons of 12 semiconductors and 13% off for the holes of nine, which were mostly too light."}, "notes": ["A carrier's mass is the harmonic mean over directions.", "The distance to the next band is the least at one k-point, among the states within 0.1 eV of the edge.", "Coordinates of k are in the reciprocal axes of the conventional cell.", "The remaining notes are on the crystal's structure and ground state.", "Another structure of this formula, a measured one (COD 9011362) in space group Fddd, made of separate S₈ molecules, lies 29 meV per atom below the crystal.", "The gap in r²SCAN+rVV10 is typically 20 to 30% too narrow, by our tests."], "values": {"electron_mass_mₑ": 0.74, "electron_masses_by_direction_mₑ": {"along c": 0.37, "along b": 0.84, "along a": 5.9}, "electron_density_of_states_mass_mₑ": 1.4, "effective_density_of_conduction_states_at_300_K_per_cm3": 4.2e+19, "conduction_bottom_at": "Γ", "distance_to_the_next_conduction_band_eV": 0.19, "hole_mass_mₑ": 0.98, "hole_masses_by_direction_mₑ": {"along a": 0.62, "along c": 0.99, "along b": 2.2}, "hole_density_of_states_mass_mₑ": 1.7, "effective_density_of_valence_states_at_300_K_per_cm3": 5.4e+19, "valence_top_at": "near k = (0.43, 0, 0)", "distance_to_the_next_valence_band_eV": 0.83}, "structure": {"cell": {"a": 5.243, "b": 7.916, "c": 4.771}, "sites": [["S", "8c", 0.1697, 0.0977, 0.1583]], "relaxed_in": "r²SCAN+rVV10", "starting_structure": "a calculated one from the Alexandria database"}, "ground_state": {"method": "r²SCAN+rVV10", "program": "dft", "energy_above_hull_meV_per_atom": 29, "magnetic_order": "none"}, "run_times": {"this_property": ["r²SCAN+rVV10 single point with band energies, 6 runs (4 atoms, 90 k-points): from 5 s (bands at 1 k-point) to 21 s (bands at 320 k-points) on 4 vCPUs (Intel Xeon), summing to 88 s.", "BoltzTraP2, band interpolation and Boltzmann transport (4 atoms, 3 bands, 570 irreducible k-points): 10 s on 4 vCPUs (AMD EPYC).", "Together these used 6.5 vCPU-minutes."]}}